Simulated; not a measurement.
{"fragment": "Al(CH3)2F", "formula": "AlC2H6F", "face": "D0₂₃-ZrAl₃(110)", "about": "Part of a network of reactions for the thermal atomic layer deposition of ZrAl3 on itself. The slab was cut from the crystal at rev-vdW-DF2's lattice (a = 4.007, c = 17.296 Å), and is 8.6 Å thick, with its lowest 57% of atoms held and Al outermost. In rev-vdW-DF2 it had the lowest surface energy of 26 endings of 5 low-index faces that aren't polar, each in its smallest cell, at chemical potentials midway between those of the film's equilibria with its two neighbouring solids. In rev-vdW-DF2's tests of this slab with Cl, CO and an adatom, a finer k-mesh than the energies' moved an energy of adsorption by up to 0.03 eV (1.9%), a wider cell (where the site was the same) by 0.01 eV (0.7%), and more held layers by 0.05 eV (3.6%), where the percentages are of those energies' mean size. The film is taken to be this form of the crystal, though it may grow in another, or be amorphous.", "method": "Plane-wave PAW DFT. rev-vdW-DF2 made the structures and vibrations, from starts that learned potentials proposed, and r²SCAN+rVV10, optB88-vdW and RPBE are single points on those structures. optB88-vdW is close kin to rev-vdW-DF2, so their agreement shows little, and RPBE has no dispersion, so it binds large fragments too weakly. A star marks what is adsorbed. Each fragment is alone in its cell on a clean face, where a film that grows is crowded and rough. Energies are electronic, with no zero-point energy unless they say so. The slab is Al66Zr18, with its lowest 48 atoms held, in a cell of 1.47 nm² by 27.5 Å, with a dipole correction. Its k-mesh is 2×2 shifted for structures and 3×3 shifted for energies, which are extrapolated from a Gaussian smearing of 0.2 eV. Each energy had a search for lower electronic states. rev-vdW-DF2's also tested for a magnet, and the other methods have spin only where it found one. Free molecules and solids were relaxed in rev-vdW-DF2 too, in cells and meshes of their own, and each method has one cutoff for them and the slab. Atoms count as bonded within 1.22 times the sum of their covalent radii plus 0.1 Å, and hollows of different stacking aren't told apart. Wavenumbers are with the slab held still, so by the reduced mass the stretch of a bond to one of its atoms is too low, by up to about half where that atom is much the lighter.", "search": "The learned potential PET-MAD relaxed 112 starts, which were made by docking it at random sites. It then tried 64 changes to the lowest. Another learned potential relaxed 144 more starts. DFT relaxed 5 of the proposed structures.", "known_errors": ["Against 9 binding energies of H, O and small molecules on Ru, Rh and Ir, derived from measurements, the mean absolute error was 0.33 eV (29% of the mean size) in rev-vdW-DF2, 0.49 (43%) in r²SCAN+rVV10, 0.33 (29%) in optB88-vdW and 0.29 (25%) in RPBE. In rev-vdW-DF2, all of them were too strong. RPBE's error is mostly that of NH₃ and two alkanes, which it binds too weakly or not at all. In rev-vdW-DF2, 7 differences between them of over 0.2 eV (0.61 on average) were 25% off, and 100% had the right sign. So rev-vdW-DF2 missed our pass mark (0.2 eV and 25%, with differences under 50% off and 85% right in sign). Trends between faces are barely tested. No measured case had a halogen, a precursor or a large ligand, or was on Mo or a compound.", "In all 26 whole reactions that were checked against tabulated enthalpies (of metal halides, carbonyls and RuO₄), all four methods put the way from the gaseous precursor to the film too far uphill, by a mean 1.6 to 1.9 eV a molecule (47% to 57% of the mean size). Their spread doesn't show this error, and how it's shared among the steps is unknown.", "A random 75 early fragments were searched again, about three times as hard and from another seed. In rev-vdW-DF2 that found a state over 0.1 eV lower (3% of a mean formation energy) in 6 of them, by at most 0.8 eV. The larger ones among them had had about 50 to 65 starts on PET-MAD, where later ones have 112."], "first_starts_that_became_something_else_on_PET-MAD": {"Al(CH3)F* + CH3*": 3}, "adsorption_energy_eV": {"reaction": "Al(CH3)2F(g) → Al(CH3)2F*", "rev-vdW-DF2": -1.53, "r²SCAN+rVV10": -1.79, "optB88-vdW": -1.51, "RPBE": -0.78, "range": "1.01 eV, 72% of their mean size (0.28 eV without RPBE)", "signs": "agree"}, "formation_energy_eV": {"reaction": "Al(solid) + 2 CH4(g) + HF(g) → Al(CH3)2F* + 1.5 H2(g)", "rev-vdW-DF2": -1.63, "r²SCAN+rVV10": -1.78, "optB88-vdW": -1.85, "RPBE": -0.74, "range": "1.11 eV, 74% of their mean size (0.22 eV without RPBE)", "signs": "agree"}, "desorption": {"about": "Whole, by detailed balance with an ideal gas, assuming that every collision sticks with no barrier, on 15 sites a nm². It may react sooner. The adsorbate's atoms vibrate harmonically on a rigid slab, with imaginary modes and those under 50 cm⁻¹ raised to that, which understates the entropy of what is loosely bound.", "°C": [200, 300, 400], "rev-vdW-DF2_zero_point_change_on_adsorbing_eV": 0.02, "free_energy_of_adsorption_at_10_Pa_eV": {"rev-vdW-DF2": [-0.13, 0.15, 0.43], "r²SCAN+rVV10": [-0.39, -0.1, 0.18], "optB88-vdW": [-0.11, 0.17, 0.45], "RPBE": [0.62, 0.9, 1.18]}, "log10_rate_constant_per_s": {"rev-vdW-DF2": [2.6, 5.3, 7.1], "r²SCAN+rVV10": [-0.1, 3.0, 5.2], "optB88-vdW": [2.8, 5.4, 7.2], "RPBE": [10.6, 11.9, 12.8], "range": [10.7, 8.9, 7.6], "range_without_RPBE": [2.9, 2.4, 2.0]}}, "in_rev-vdW-DF2": {"bonded": "Al to 2 Al and 1 Zr; C to 1 Al; F to 1 Al", "bonds_to_the_slab_Å": {"Al1–Al(s)": [2.62, 2.77], "Al1–Zr(s)": [2.96], "C6–Al(s)": [2.15], "F10–Al(s)": [1.88]}, "own_bonds_Å": {"Al1–C2": 1.96, "Al1–C6": 2.28, "Al1–F10": 1.88}, "bader_charge_e": -1.11, "bader_charges_e": {"Al1": 1.39, "C2": -0.71, "C6": -0.87, "F10": -0.97}, "work_function_eV": {"clean": 4.21, "with_it": 4.14}, "d_band_centre_of_the_bonded_atoms_when_clean_eV": 1.24, "largest_move_of_a_slab_atom_Å": 0.13, "wavenumbers_cm-1": "70 92 114 120 125 158 176 203 229 238 339 384 428 529 628 643 658 662 1180 1197 1386 1390 1397 1404 2907 2917 2955 2990 2998 3001", "poses_and_their_eV_above_it_on_the_structures_mesh": [["Al to 2 Al and 1 Zr; C to 1 Al; F to 1 Al", 0.0], ["Al to 2 Al and 1 Zr; C to 1 Al; F to 1 Al", 0.05], ["Al to 2 Al; F to 1 Al", 0.26]], "structure_Å": "Al1 0.00 0.00 1.48; C2 0.84 -0.96 2.98; H3 0.58 -2.03 2.96; H4 1.93 -0.89 2.92; H5 0.52 -0.55 3.95; C6 -2.15 0.04 2.24; H7 -1.65 0.66 3.01; H8 -2.23 -0.99 2.61; H9 -3.18 0.45 2.24; F10 0.17 1.84 1.83; Zr(s) 0.30 -0.14 -1.46; Al(s) -0.16 2.37 0.06; Al(s) -2.21 0.31 0.11"}, "doubts": ["Some of these results are doubtful; see the notes after them."], "notes_on_the_results": {"doubts": ["In DFT 1 of its 5 starts didn't stay whole, and the lowest of those became Al(CH3)F* + CH3*, so this minimum may be a high and short-lived one, whose energy is no guide to how strongly the face binds it."]}, "run_times": ["a search for a fragment's poses with the learned potential PET-MAD (94 atoms): 697 s on 16 vCPUs (Intel Xeon).", "relaxations with a learned potential, and not DFT (94 atoms): 44 s on one shared H100.", "rev-vdW-DF2 relaxation of a slab, 6 runs (84 to 94 atoms): 34 to 151 s each on 16 vCPUs (AMD EPYC, Intel Xeon).", "rev-vdW-DF2 single point on a slab, with a search for lower electronic states, 3 runs (84 to 94 atoms): 20 to 901 s each on 16 vCPUs (AMD EPYC, Intel Xeon).", "r²SCAN+rVV10 single point on a slab, with a search for lower electronic states, 2 runs (84 to 94 atoms): 112 to 295 s each on 16 vCPUs (AMD EPYC, Intel Xeon).", "optB88-vdW single point on a slab, with a search for lower electronic states, 2 runs (84 to 94 atoms): 71 to 170 s each on 16 vCPUs (AMD EPYC, Intel Xeon).", "RPBE single point on a slab, with a search for lower electronic states, 2 runs (84 to 94 atoms): 30 to 90 s each on 16 vCPUs (AMD EPYC, Intel Xeon).", "rev-vdW-DF2 force constants of an adsorbate by finite differences in the DFT code, 2 runs (94 atoms): 613 to 993 s each on 16 vCPUs (Intel Xeon)."]}